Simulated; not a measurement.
{"formula": "NaMgHg2F8", "space_group": "C2/m", "property": "magnetic ground state among collinear orders", "method": {"name": "r²SCAN", "program": "dft", "known_error": "On oxides and halides that come out as metals without a U in our tests, it told rightly whether a magnet has a net moment or is an antiferromagnet in 25 of 44, and gave moments to 32 of 38 that have no magnetic order. Its competing phases and elements may have used any of our builds. Put on one zero, their energies agreed within 0.13 meV per atom in nine of ten, but about one magnetic run in fifty ended in another state."}, "notes": ["The moments are spins alone, and a site's is that within a sphere whose radius is about 0.4 of its atom's shortest bond.", "A label such as F3 counts that element's sites, in the structure's order.", "The values with spin–orbit coupling rest on a further run, with no atom moved and the spins started along c. All the others leave it out.", "Without a U, r²SCAN can turn an insulating oxide or halide with moments into a metal.", "r²SCAN can give a metal moments that are too large, or that the real one lacks, and can choose the wrong order."], "caution": "Some of these results are doubtful; see the notes after them.", "values": {"magnetic_order": "ferromagnetic", "kind_of_order_is_decided_in_this_method": false, "net_moment_μB_per_formula_unit": 1.0, "magnetisation_T": 0.068, "site_moments_μB": {"Hg": 0.17, "F3": 0.09, "F1": 0.07, "F2": 0.09}, "spin_polarisation_at_fermi_level_percent": -100, "whole_band_gap_of_the_insulating_spin_eV": 3.26, "with_spin_orbit": {"sizes_of_spin_moments_μB": {"Hg": 0.17}, "net_spin_moment_μB_per_formula_unit": 0.97}, "without_it_on_the_same_k_points": {"sizes_of_spin_moments_μB": {"Hg": 0.17}, "net_spin_moment_μB_per_formula_unit": 1.0}, "list_of_orders": [{"order": "parallel spins", "energy_meV_per_magnetic_atom": 0}, {"order": "spins opposed in all of the Hg–Hg pairs at 3.45 Å, none at 3.61 Å and all at 4.94 Å", "energy_meV_per_magnetic_atom": 0.7}, {"order": "spins opposed in none of the Hg–Hg pairs at 3.45 Å, none at 3.61 Å and all at 4.94 Å", "energy_meV_per_magnetic_atom": 0.9}, {"order": "spins opposed in none of the Hg–Hg pairs at 3.45 Å, all at 3.61 Å and none at 4.94 Å", "energy_meV_per_magnetic_atom": 1.4}]}, "structure": {"cell": {"a": 7.121, "b": 6.861, "c": 7.056, "beta": 93.71}, "sites": [["Na", "2a", 0, 0, 0], ["Mg", "2c", 0, 0, 0.5], ["Hg", "4i", 0.4895, 0, 0.7438], ["F", "4i", 0.2813, 0, 0.5081], ["F", "4i", 0.3091, 0, 0.0196], ["F", "8j", 0.0036, 0.1852, 0.7189]], "relaxed_in": "r²SCAN", "starting_structure": "a calculated one from the Alexandria database"}, "ground_state": {"method": "r²SCAN", "program": "dft", "energy_above_hull_meV_per_atom": 65}, "notes_on_the_results": {"notes": ["By their coarse meshes of k-points, the list's energies can be several meV off.", "The polarisation is averaged over about 0.1 eV, and is negative since it favours the minority spin.", "The crystal's relaxation began in space group P-1 with 12 atoms in the primitive cell, and ended within 0.03 Å of the higher symmetry of space group C2/m.", "The magnetic order is undecided, since the lowest states are too close to rank with confidence. One of them has opposed spins and no net moment, and the values are for another.", "This is the lowest state found from 13 collinear starts. The list's distances and energies, per Hg, are from rougher runs with fewer k-points, on the structure relaxed from parallel spins. With the two compared states relaxed and with the full k-points, the best other state lies 0.9 meV per Hg higher. The list leaves out further states, from +1.6 up.", "The ground state's Fermi level lies about 0.2 eV below a gap of about 2.7 eV, with 1 hole between them for every 12 atoms. It is a half-metal, with its gap in the majority spin."]}}